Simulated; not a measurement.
{"formula": "Li3IrO4", "space_group": "C2/m", "property": "Mössbauer parameters", "of": {"nucleus": "193Ir"}, "method": {"name": "r²SCAN", "program": "dft", "known_error": "These runs use the DFT code's usual PAW data, as the ground state did."}, "notes": ["The hyperfine field rests on the calculated magnetic order, leaves out its orbital and dipolar parts, which can be as large, and isn't given as a value. It has hardly been tested at this nucleus, and may be several times off.", "Spin–orbit coupling is left out, which can move the gradients at and beside Ir. In our tests it moved some heavy elements' by next to nothing, and Bi's in Bi₂Se₃ by over half.", "The gradients are those of the magnetic state, whose order, uneven filling of the orbitals or slight distortion can give a site a gradient or an asymmetry that the structure's symmetry forbids.", "The gradient at Ir depends on how its open d shell is filled, which spin–orbit coupling, left out here, can change. In our tests on four salts of Fe with nearly degenerate d orbitals, the splittings were mostly 1.6 to 3 times too large.", "The remaining notes are on the crystal's structure and ground state.", "The magnetic orders were compared without spin–orbit coupling, which is strong on Ir, and can change which is lowest.", "r²SCAN can choose the wrong magnetic order, or give one to a crystal that really has none."], "caution": "The crystal's structure or ground state is in some doubt; see the notes after the results.", "structure": {"cell": {"a": 9.665, "b": 3.058, "c": 4.986, "beta": 102.65}, "sites": [["Li", "2a", 0, 0, 0], ["Li", "4i", 0.2516, 0, 0.7712], ["Ir", "2d", 0, 0.5, 0.5], ["O", "4i", 0.1128, 0, 0.3917], ["O", "4i", 0.38, 0, 0.1434]], "relaxed_in": "r²SCAN", "starting_structure": "a calculated one from the Open Quantum Materials Database"}, "values": {"sites": {"Ir": {"isomer_shift_mm_per_s": 0.12, "quadrupole_splitting_mm_per_s": 1.16, "Vzz_1e21_V_per_m2": 7.04, "asymmetry": 0.67, "Vzz_axis": "at 89° to its shortest bond (to O)", "contact_hyperfine_field_T": null}}}, "ground_state": {"method": "r²SCAN", "program": "dft", "energy_above_hull_meV_per_atom": 0, "magnetic_order": "antiferromagnetic"}, "notes_on_the_results": {"notes": ["The parameters are for atoms at rest. Velocities are for the γ ray of 73 keV. The splitting has the sign of eQVzz, for the ground level's tabulated quadrupole moment Q of +751 mb (Stone, IAEA, INDC(NDS)-0833, 2021).", "At Ir the calculation gives a contact hyperfine field of size 63.5 T.", "By Löwdin's projections in the DFT code, Ir's d orbitals hold 6.82 electrons, and dxy + dx²−y² − (dxz + dyz)/2 − dz² is −0.32, with z along the axis of Vzz. These counts move charge from anions to cations, so they compare only between sites with like neighbours, and to about 0.03 electron. A positive imbalance makes Vzz more positive, but uneven p orbitals, which aren't counted, often outweigh it.", "The isomer shift is against Ir metal, from the density at the nucleus by a straight line that is fitted to the measured shifts of 7 sites. So few sites make the known error itself unsure, and five of them are complex ions, which we calculated in salts of our own choice.", "The remaining notes are on the crystal's structure and ground state.", "Without a U, the gap in r²SCAN of a compound with moments on an open d shell can be several times too narrow.", "By the formula's charges, its Ir has four 5d electrons, and in an octahedron spin–orbit coupling usually leaves such an ion with no moment (J = 0). So the real crystal may well have no moments on Ir, and no order of them. In our tests K₂OsBr₆ and Ba₂YIrO₆ kept their moments even with the coupling, though both are really non-magnetic (Warzanowski et al., doi:10.1103/PhysRevB.108.125120, 2023; and Hammerath et al., arXiv:1707.06027, 2017).", "We don't give the band gap with spin–orbit coupling, which is in doubt."]}, "run_times": {"this_property": ["r²SCAN single point with electric field gradients (32 atoms, 144 k-points, spin-polarised): 78 s on 16 vCPUs (Intel Xeon).", "r²SCAN single point (32 atoms, 144 k-points, spin-polarised): 85 s on 16 vCPUs (Intel Xeon).", "Together these used 43 vCPU-minutes."]}}